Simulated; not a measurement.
{"material": "amorphous Nb₆₇Hf₃₃ oxide", "family": "optical oxide films and glasses", "design": {"base": "Nb", "second": "Hf", "second_percent": 33, "third": null, "third_percent": 0, "fourth": null, "fourth_percent": 0}, "nominal_atomic_percent": {"Hf": 9.9, "Nb": 20.09, "O": 70.01}, "method": "One cell of this glass, which learned potentials quenched from the melt and DFT then relaxed. One cell's values scatter about the glass's. Springs kept the hot anions from pairing. So fast a quench leaves more disorder than a real glass has, and the composition may really crystallise or unmix. VASP then calculated the cells in r²SCAN+rVV10 at one k-point, without spin. A cell counts as relaxed if no force is over 0.15 eV/Å. A learned potential proposes how the ions follow a strain or a field, and directions in which it slides are pinned. That can leave one cell's modulus a fifth too high. The moduli are Voigt's averages, an upper bound. Neighbours are counted within 1.32 times the cation's usual distance to its three nearest anions, and their means are over the cations. The mean bond length averages each kind of bond's median. The formation energy is from the elements' crystals and molecules, whose runs had their own cutoff and k-meshes, with no correction. The electrons' responses are plain r²SCAN's. The spectrum is of independent electrons on a finer mesh, with the empty bands raised by HSE06's shift. Tauc's line is fitted where α is 30,000 to 200,000 per cm, and no gap is given where it ends well below the cells' lowest transitions. The index is at 633 nm, from ε∞ in a finite field, with that spectrum's dispersion.", "check_against_measurements": {"summary": "Against measurements on dense films and bulk glasses of oxides and oxynitrides, this method's mean error, and its root-mean-square error in a change, were: density 1% low and 5% (45 cases); Young's modulus 18% low and 21% (29 cases); index 1% high and 3% (34 cases); dielectric constant κ 3% low and 37% (76 cases); Tauc gap 13% low and 23% (31 cases, and 1 with no value). Over amorphous materials of all sorts, they were 1% high and 2% for 50 bond lengths, and 1% high and 13% for 53 coordination numbers. No formation energy or thermal conductivity was compared.", "properties": {"density": {"bar": "met", "least_change_taken_as_resolved": "12%"}, "Young's modulus": {"bar": "missed, with an error in a change of 21% (23% among films), against a bar of 11% and 64% for predicting no change", "least_change_taken_as_resolved": "26%"}, "refractive index": {"bar": "missed, with an error in a change of 4.1% among films, against a bar of 3.5% and 19% for predicting no change", "least_change_taken_as_resolved": "7%"}, "dielectric constant κ": {"bar": "missed, with an error in a change of 37% (45% among films), against a bar of 15% and 90% for predicting no change", "least_change_taken_as_resolved": "57%"}, "Tauc gap": {"bar": "missed, with an error in a change of 23%, against a bar of 9% and 39% for predicting no change", "least_change_taken_as_resolved": "26%"}, "mean bond length": {"bar": "missed, with an error in a change of 2.7% among films, against a bar of 2% and 22% for predicting no change", "least_change_taken_as_resolved": "4%"}, "mean coordination number": {"bar": "missed, with an error in a change of 13% (15% among films), against a bar of 10% and 69% for predicting no change", "least_change_taken_as_resolved": "17%"}}}, "atoms_in_the_cell": {"Hf": 9, "Nb": 20, "O": 68}, "density_g_per_cm3": 5.241, "youngs_modulus_gpa": 74.614, "mean_coordination": 5.69, "mean_bond_length_angstrom": 1.996, "formation_energy_ev_per_atom": -3.084, "bulk_modulus_gpa": 56.682, "shear_modulus_gpa": 29.132, "failures": [], "structure_from_the_learned_potential": {"cubic_cell_side_angstrom": 11.301, "positions_angstrom": {"Hf": [[2.833, 10.995, 5.126], [7.985, 2.733, 5.978], [2.554, 2.742, 4.57], [10.01, 9.695, 2.267], [10.996, 5.014, 5.136], [6.395, 10.306, 1.345], [10.536, 1.977, 0.771], [10.786, 1.308, 4.036], [5.573, 9.612, 4.513]], "Nb": [[11.125, 8.881, 5.043], [7.957, 4.83, 11.064], [4.025, 7.684, 7.379], [2.539, 11.236, 0.481], [2.247, 3.208, 0.797], [6.211, 7.795, 9.772], [3.555, 8.77, 2.057], [5.507, 1.914, 10.838], [10.249, 4.406, 8.196], [9.681, 1.053, 8.671], [7.316, 9.812, 7.56], [1.267, 10.084, 8.385], [4.993, 1.386, 7.081], [2.85, 6.389, 10.547], [2.787, 6.277, 4.66], [5.204, 4.692, 5.724], [10.807, 7.327, 10.806], [8.587, 3.895, 2.661], [0.683, 7.115, 7.727], [5.538, 1.789, 3.435]], "O": [[6.637, 0.516, 11.268], [1.924, 6.037, 9.011], [2.416, 10.649, 7.123], [2.095, 10.648, 10.105], [3.274, 1.625, 6.213], [9.648, 0.996, 10.511], [5.118, 3.248, 7.121], [10.398, 0.37, 2.085], [0.143, 9.021, 7.093], [4.403, 6.969, 9.477], [3.694, 9.915, 3.682], [6.188, 8.987, 11.1], [9.426, 5.014, 3.856], [4.28, 10.638, 0.945], [3.516, 1.845, 0.089], [3.749, 1.181, 3.65], [10.849, 2.742, 8.693], [1.148, 5.742, 3.979], [1.53, 9.342, 4.813], [1.265, 1.313, 0.944], [10.445, 8.836, 0.518], [6.36, 1.585, 5.675], [0.08, 0.222, 8.286], [7.766, 8.334, 8.828], [2.904, 7.385, 3.035], [6.485, 3.44, 10.652], [10.584, 6.287, 8.931], [0.514, 3.544, 0.254], [4.688, 5.963, 4.383], [2.422, 8.348, 8.279], [7.22, 9.355, 5.764], [8.317, 2.085, 7.881], [10.622, 8.128, 3.399], [4.788, 10.955, 5.783], [4.868, 1.552, 9.101], [9.462, 1.629, 5.386], [8.733, 4.486, 9.361], [7.467, 5.023, 1.688], [2.257, 7.012, 6.324], [7.521, 2.739, 3.657], [8.94, 10.706, 7.956], [2.927, 4.519, 5.494], [3.42, 7.869, 0.386], [5.48, 8.753, 2.495], [0.462, 5.113, 7.131], [6.204, 11.225, 3.26], [4.769, 5.995, 7.113], [3.217, 4.716, 0.031], [1.907, 9.912, 1.624], [5.535, 2.235, 1.691], [9.396, 6.153, 0.032], [9.455, 4.24, 6.52], [1.377, 0.886, 4.429], [2.389, 3.402, 2.578], [5.467, 8.763, 8.091], [4.434, 8.303, 5.678], [10.871, 7.033, 5.933], [6.299, 11.267, 7.855], [7.008, 4.536, 5.623], [4.762, 3.314, 4.343], [0.516, 3.179, 4.833], [0.288, 8.419, 9.398], [10.274, 2.76, 2.664], [6.725, 6.181, 10.531], [1.064, 6.633, 0.17], [8.956, 3.313, 0.684], [8.133, 9.701, 1.991], [10.296, 10.483, 4.402]]}}, "structure_relaxed_by_dft": {"cubic_cell_side_angstrom": 11.299, "positions_angstrom": {"Hf": [[2.822, 10.994, 5.128], [7.966, 2.725, 5.985], [2.558, 2.748, 4.561], [10.033, 9.697, 2.262], [10.996, 5.017, 5.144], [6.398, 10.303, 1.351], [10.541, 1.983, 0.781], [10.786, 1.31, 4.036], [5.565, 9.589, 4.506]], "Nb": [[11.116, 8.879, 5.043], [7.933, 4.807, 11.052], [4.01, 7.681, 7.4], [2.539, 11.24, 0.506], [2.254, 3.226, 0.795], [6.212, 7.801, 9.768], [3.552, 8.772, 2.058], [5.497, 1.896, 10.843], [10.249, 4.393, 8.185], [9.671, 1.058, 8.675], [7.321, 9.8, 7.547], [1.267, 10.093, 8.41], [4.984, 1.363, 7.078], [2.842, 6.397, 10.538], [2.808, 6.311, 4.684], [5.197, 4.688, 5.718], [10.779, 7.309, 10.801], [8.583, 3.904, 2.66], [0.662, 7.133, 7.725], [5.551, 1.772, 3.46]], "O": [[6.63, 0.495, 11.241], [1.925, 6.055, 8.99], [2.406, 10.649, 7.127], [2.101, 10.657, 10.12], [3.265, 1.627, 6.205], [9.652, 1.003, 10.514], [5.161, 3.215, 7.114], [10.43, 0.372, 2.086], [0.164, 9.024, 7.079], [4.398, 6.995, 9.467], [3.685, 9.908, 3.678], [6.183, 8.971, 11.12], [9.441, 5.018, 3.844], [4.279, 10.643, 0.965], [3.523, 1.853, 0.103], [3.754, 1.169, 3.652], [10.856, 2.73, 8.67], [1.164, 5.795, 4.016], [1.531, 9.334, 4.818], [1.28, 1.33, 0.968], [10.457, 8.831, 0.512], [6.353, 1.561, 5.636], [0.072, 0.219, 8.287], [7.773, 8.337, 8.831], [2.941, 7.366, 3.026], [6.484, 3.426, 10.657], [10.583, 6.276, 8.931], [0.516, 3.547, 0.252], [4.708, 5.956, 4.375], [2.428, 8.37, 8.308], [7.209, 9.35, 5.748], [8.296, 2.091, 7.893], [10.622, 8.125, 3.398], [4.775, 10.932, 5.783], [4.867, 1.532, 9.102], [9.466, 1.643, 5.398], [8.745, 4.476, 9.362], [7.459, 5.031, 1.685], [2.233, 7.012, 6.363], [7.523, 2.743, 3.663], [8.931, 10.707, 7.957], [2.935, 4.539, 5.491], [3.39, 7.882, 0.374], [5.484, 8.745, 2.499], [0.462, 5.109, 7.129], [6.201, 11.202, 3.271], [4.727, 5.979, 7.114], [3.224, 4.714, 11.299], [1.89, 9.91, 1.635], [5.563, 2.2, 1.703], [9.382, 6.145, 0.032], [9.452, 4.241, 6.502], [1.389, 0.9, 4.398], [2.403, 3.428, 2.579], [5.482, 8.761, 8.072], [4.394, 8.272, 5.666], [10.839, 7.038, 5.951], [6.303, 11.262, 7.834], [7.004, 4.541, 5.623], [4.753, 3.31, 4.342], [0.519, 3.192, 4.815], [0.27, 8.426, 9.378], [10.26, 2.758, 2.667], [6.727, 6.168, 10.485], [1.054, 6.606, 0.141], [8.958, 3.321, 0.687], [8.15, 9.722, 1.986], [10.31, 10.494, 4.399]]}}, "run_times": ["melt and quench on the learned potential PET-MAD-S 1.6 (with VASP's single points, to correct its pressure), 6 runs (97 to 100 atoms): 6,517 to 10,797 s each on 4 vCPUs (AMD EPYC).", "r²SCAN+rVV10 relaxation in VASP, 6 runs (97 to 100 atoms): 353 to 1,200 s each on 16 vCPUs (AMD EPYC, Intel Xeon).", "r²SCAN response to a field in VASP, 4 runs (100 atoms): 1,561 to 3,611 s each on 16 vCPUs (AMD EPYC, Intel Xeon).", "r²SCAN+rVV10 force constants in VASP, 4 runs (100 atoms): 622 to 2,183 s each on 16 vCPUs (AMD EPYC, Intel Xeon).", "r²SCAN+rVV10 elastic constants in VASP, 6 runs (97 to 100 atoms): 813 to 1,777 s each on 16 vCPUs (AMD EPYC, Intel Xeon).", "HSE06 levels in VASP, 4 runs (100 atoms): 175 to 319 s each on 16 vCPUs (AMD EPYC, Intel Xeon).", "r²SCAN optical spectrum in VASP, 4 runs (100 atoms): 702 to 1,197 s each on 16 vCPUs (AMD EPYC, Intel Xeon).", "r²SCAN response to a field in VASP (again, by damped steps, as the Born charges had missed their sum rule) (100 atoms): 8,278 s on 16 vCPUs (AMD EPYC)."]}